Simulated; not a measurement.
{"series": "Core levels after adsorption of SiH2 on α-Al₂O₃(0001)", "what_changes": "how the surface is ended", "about": "These values are gathered from the members' own records, and the series may have further members that aren't given here. A pair of members is compared in the methods that have both. The methods disagree on it if two put it in opposite orders, each by more than any stated margin, and it's otherwise too close to tell if one is within that margin. Signs are counted likewise. A percentage is null where the mean size is within the margin. Agreement between methods doesn't show that they're right.", "quantities": [{"quantity": "Si 2p3/2 binding energy from the clean face's vacuum level, in eV", "methods_and_checks": ["Plane-wave PAW DFT in VASP 6.6.1, as the difference of total energies with and without a core hole, corrected on a surface for the hole's periodic images. Each functional takes the same structure, which r²SCAN+rVV10 in our DFT code relaxed, mostly from a learned potential's proposal. Each element's binding energies are tied to one measured line, so the functionals' agreement on their size shows little, and it's their changes between members that test them. The runs have a frozen core, and on our test molecules r²SCAN's 2p shifts of Al, Si, P and S were on average 6 to 7% larger than all-electron PySCF's, by up to 0.6 eV, and some metals' were off by as large a share or more. A small shift whose initial- and final-state parts nearly cancel can be off by a larger one. A member with unlike atoms of an element gives the sort that its note names. Unless the quantity names an element, that atom can be of another element from one member to the next, as the one that binds comes first. Outside metals each face has its own zero, its vacuum level, so a change of binding energy between faces includes that of their potentials, and spectra wouldn't show it as it stands. Members can differ in their site and coverage, and their own records have the known errors."], "members": [{"member": "bare α-Al₂O₃(0001)", "note": "2p3/2 of Si in SiH2, bonded to 2 H, and to O and Al of the surface; its sort is unchecked against measurements", "r²SCAN": 105.36, "HSE06": 105.41, "PBEsol": 105.4}, {"member": "hydroxylated α-Al₂O₃(0001), with 15.3 bridging OH per nm²", "note": "2p3/2 of Si in SiH2, bonded to 2 H, and to O of the surface; its sort is unchecked against measurements", "r²SCAN": 104.13, "HSE06": 104.17, "PBEsol": 104.22}], "agreement": {"margin": 0.1, "all methods": {"on_each_member's_sign": {"agree": 2, "disagree": 0}, "on_each_pair's_order": {"agree": 1, "disagree": 0}}, "HSE06 against r²SCAN": {"on_each_member's_sign": {"agree": 2, "disagree": 0}, "on_each_pair's_order": {"agree": 1, "disagree": 0}, "mean_difference": 0.045, "mean_absolute_difference_as_percent_of_the_mean_size": 0.0, "mean_absolute_difference_in_changes_between_members_as_percent_of_their_mean_size": 0.8}, "PBEsol against r²SCAN": {"on_each_member's_sign": {"agree": 2, "disagree": 0}, "on_each_pair's_order": {"agree": 1, "disagree": 0}, "mean_difference": 0.065, "mean_absolute_difference_as_percent_of_the_mean_size": 0.1, "mean_absolute_difference_in_changes_between_members_as_percent_of_their_mean_size": 4.1}}}, {"quantity": "shift from free SiH2's Si bonded to 2 H, in eV", "methods_and_checks": ["Plane-wave PAW DFT in VASP 6.6.1, as the difference of total energies with and without a core hole, corrected on a surface for the hole's periodic images. Each functional takes the same structure, which r²SCAN+rVV10 in our DFT code relaxed, mostly from a learned potential's proposal. Each element's binding energies are tied to one measured line, so the functionals' agreement on their size shows little, and it's their changes between members that test them. The runs have a frozen core, and on our test molecules r²SCAN's 2p shifts of Al, Si, P and S were on average 6 to 7% larger than all-electron PySCF's, by up to 0.6 eV, and some metals' were off by as large a share or more. A small shift whose initial- and final-state parts nearly cancel can be off by a larger one. A member with unlike atoms of an element gives the sort that its note names. Unless the quantity names an element, that atom can be of another element from one member to the next, as the one that binds comes first. Outside metals each face has its own zero, its vacuum level, so a change of binding energy between faces includes that of their potentials, and spectra wouldn't show it as it stands. Members can differ in their site and coverage, and their own records have the known errors."], "members": [{"member": "bare α-Al₂O₃(0001)", "note": "2p3/2 of Si in SiH2, bonded to 2 H, and to O and Al of the surface; counted from free SiH2's Si bonded to 2 H; its sort is unchecked against measurements", "r²SCAN": -2.93, "HSE06": -2.9, "PBEsol": -3.02}, {"member": "hydroxylated α-Al₂O₃(0001), with 15.3 bridging OH per nm²", "note": "2p3/2 of Si in SiH2, bonded to 2 H, and to O of the surface; counted from free SiH2's Si bonded to 2 H; its sort is unchecked against measurements", "r²SCAN": -4.15, "HSE06": -4.13, "PBEsol": -4.2}], "agreement": {"margin": 0.1, "all methods": {"on_each_member's_sign": {"agree": 2, "disagree": 0}, "on_each_pair's_order": {"agree": 1, "disagree": 0}}, "HSE06 against r²SCAN": {"on_each_member's_sign": {"agree": 2, "disagree": 0}, "on_each_pair's_order": {"agree": 1, "disagree": 0}, "mean_difference": 0.025, "mean_absolute_difference_as_percent_of_the_mean_size": 0.7, "mean_absolute_difference_in_changes_between_members_as_percent_of_their_mean_size": 0.8}, "PBEsol against r²SCAN": {"on_each_member's_sign": {"agree": 2, "disagree": 0}, "on_each_pair's_order": {"agree": 1, "disagree": 0}, "mean_difference": -0.07, "mean_absolute_difference_as_percent_of_the_mean_size": 2.0, "mean_absolute_difference_in_changes_between_members_as_percent_of_their_mean_size": 3.3}}}, {"quantity": "shift from the substrate's own line, of a surface atom that the species has changed, in eV", "methods_and_checks": ["Plane-wave PAW DFT in VASP 6.6.1, as the difference of total energies with and without a core hole, corrected on a surface for the hole's periodic images. Each functional takes the same structure, which r²SCAN+rVV10 in our DFT code relaxed, mostly from a learned potential's proposal. Each element's binding energies are tied to one measured line, so the functionals' agreement on their size shows little, and it's their changes between members that test them. The runs have a frozen core, and on our test molecules r²SCAN's 2p shifts of Al, Si, P and S were on average 6 to 7% larger than all-electron PySCF's, by up to 0.6 eV, and some metals' were off by as large a share or more. A small shift whose initial- and final-state parts nearly cancel can be off by a larger one. A member with unlike atoms of an element gives the sort that its note names. Unless the quantity names an element, that atom can be of another element from one member to the next, as the one that binds comes first. Outside metals each face has its own zero, its vacuum level, so a change of binding energy between faces includes that of their potentials, and spectra wouldn't show it as it stands. Members can differ in their site and coverage, and their own records have the known errors."], "members": [{"member": "bare α-Al₂O₃(0001)", "note": "1s of surface O bonded to 3 Al, and to Si of the species; its sort is unchecked against measurements", "r²SCAN": 1.08, "HSE06": 1.07, "PBEsol": 1.05}, {"member": "hydroxylated α-Al₂O₃(0001), with 15.3 bridging OH per nm²", "note": "1s of surface O bonded to H and 2 Al, and to Si of the species; its sort is unchecked against measurements", "r²SCAN": 2.42, "HSE06": 2.4, "PBEsol": 2.29}], "agreement": {"margin": 0.1, "all methods": {"on_each_member's_sign": {"agree": 2, "disagree": 0}, "on_each_pair's_order": {"agree": 1, "disagree": 0}}, "HSE06 against r²SCAN": {"on_each_member's_sign": {"agree": 2, "disagree": 0}, "on_each_pair's_order": {"agree": 1, "disagree": 0}, "mean_difference": -0.015, "mean_absolute_difference_as_percent_of_the_mean_size": 0.9, "mean_absolute_difference_in_changes_between_members_as_percent_of_their_mean_size": 0.7}, "PBEsol against r²SCAN": {"on_each_member's_sign": {"agree": 2, "disagree": 0}, "on_each_pair's_order": {"agree": 1, "disagree": 0}, "mean_difference": -0.08, "mean_absolute_difference_as_percent_of_the_mean_size": 4.6, "mean_absolute_difference_in_changes_between_members_as_percent_of_their_mean_size": 7.5}}}]}